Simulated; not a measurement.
{"formula": "SrCoSi", "space_group": "P4/nmm", "property": "relaxed structure and formation energy", "method": {"name": "r²SCAN+rVV10", "program": "dft", "known_error": "On layered crystals in our tests, it missed measured formation enthalpies by 0.08 eV per atom and volumes by 1.9% on average. Its competing phases and elements may have used one too. Put on one zero, their energies agreed within 0.13 meV per atom in nine of ten, but about one magnetic run in fifty ended in another state."}, "notes": ["A learned potential took the relaxation's first steps, and DFT finished it. No distortion of lower symmetry was looked for, except any that an order of spins or orbitals brings, so the crystal may be unstable against one.", "The hull is built from a list of measured and predicted phases of these elements, in the same method. Most of those were relaxed by a learned potential and then loosely by DFT, which in a few left the potential's cell as it was.", "In our tests the cohesive energies of 22 transition metals missed by 0.4 eV per atom on average, and a compound carries its elements' errors in proportion.", "The states at the Fermi level are averaged over about 0.1 eV.", "Our list of phases has no other structure of this formula, so none was compared.", "r²SCAN puts the magnetic metals Cr, Fe and Co too low in energy beside many of their compounds, so one that has been made can seem unstable, most of all where that element is among its competing phases. In our tests, the formation energies of CoSb, Co₂P, Zr₂Co, HfCo₂, FeGe, FeSi and Cr₃Si lay about 0.1 to 0.2 eV per atom above measured ones, but those of Pt's alloys with Cr or Fe (CrPt₃, FePt, FePt₃ and Fe₃Pt) lay about as far below."], "caution": "Some of these results are doubtful; see the notes after them.", "structure": {"origin_choice": 2, "cell": {"a": 3.88, "c": 8.962}, "sites": [["Sr", "2c", 0.25, 0.25, 0.3017], ["Co", "2a", 0.75, 0.25, 0], ["Si", "2c", 0.25, 0.25, 0.8749]], "relaxed_in": "r²SCAN+rVV10", "before_relaxation": {"source": "a calculated one, made by putting other elements into a structure from the Materials Project or the Crystallography Open Database and relaxing it with the learned potential PET-OMat", "space_group": "P4/nmm", "origin_choice": 2, "cell": {"a": 3.952, "c": 8.589}, "sites": [["Sr", "2c", 0.25, 0.25, 0.3081], ["Co", "2a", 0.75, 0.25, 0], ["Si", "2c", 0.25, 0.25, 0.8676]]}}, "values": {"formation_energy_eV_per_atom": -0.422, "energy_above_hull_meV_per_atom": 0, "cohesive_energy_eV_per_atom": 4.34, "band_gap_eV": 0.0, "states_at_fermi_level_per_eV_per_atom": 0.47, "unenhanced_sommerfeld_coefficient_mJ_per_K2_per_mol_of_atoms": 1.11, "density_g_per_cm3": 4.3, "volume_Å3_per_atom": 22.49, "magnetic_order": "none", "dimensions_of_bonding": 2, "is_polar": false, "nearest_neighbours_Å": {"Co–Si": 2.24, "Sr–Si": 3.17}, "neighbours": {"Sr": "4 Si at 3.17 Å, 4 Co at 3.33 Å and 4 Sr at 3.88 Å [1 more Si at 3.82 Å]", "Co": "4 Si at 2.24 Å, 4 Co at 2.74 Å and 4 Sr at 3.33 Å", "Si": "4 Co at 2.24 Å and 4 Sr at 3.17 Å"}, "shortest_distances_of_other_pairs_Å": {"Si–Si": 3.54}, "lowest_mixture_of_other_formulas": [{"formula": "SrCo2Si2", "space_group": "I4/mmm", "share_of_atoms": 0.556, "formation_energy_eV_per_atom": -0.464, "structure_is_from": "the Materials Project"}, {"formula": "Sr2Si", "space_group": "Pnma", "share_of_atoms": 0.333, "formation_energy_eV_per_atom": -0.48, "structure_is_from": "the Materials Project"}, {"formula": "Co", "share_of_atoms": 0.111}], "energy_above_that_mixture_meV_per_atom": -4}, "notes_on_the_results": {"notes": ["The strongest bonds, judged by their lengths, form layers, and the shortest contact between those is Sr–Sr at 4.49 Å.", "The formation energy is relative to fcc Sr (ferromagnetic in r²SCAN+rVV10, unlike the real metal; the moments lower that metal by about 8 meV per Sr atom), ferromagnetic fcc Co (lower in r²SCAN+rVV10 than its usual form) and diamond Si.", "No lower state came from starting with parallel or opposed spins.", "The Sr–Sr contact of 4.49 Å isn't counted as a bond, but is at most 5% longer than the bonds in Sr metal, so the crystal's bonding may well be three-dimensional after all."]}, "run_times": {"relaxation_and_ground_state": ["r²SCAN+rVV10 single point, 8 runs: from 4 s (6 atoms, 256 k-points, light settings) to 23 s (12 atoms, 128 k-points, spin-polarised, light settings) on 4 vCPUs, summing to 94 s.", "r²SCAN+rVV10 single point (12 atoms, 128 k-points, spin-polarised, light settings): 11 s on 16 vCPUs (Intel Xeon).", "r²SCAN+rVV10 relaxation (6 atoms, 294 k-points, 5 steps): 3 s on one H100 GPU.", "r²SCAN+rVV10 relaxation (6 atoms, 294 k-points, 4 steps): 10 s on 4 vCPUs (AMD EPYC).", "r²SCAN+rVV10 relaxation (6 atoms, 648 k-points, 4 steps): 6 s on 16 vCPUs (AMD EPYC).", "r²SCAN+rVV10 single point with band energies (6 atoms, 294 k-points, bands at 160 k-points): 7 s on 4 vCPUs (AMD EPYC 9R45).", "Together these used 12 vCPU-minutes and 3 s of an H100."]}}